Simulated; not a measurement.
{"formula": "Ni2VSn", "space_group": "C2/m", "property": "Raman spectrum", "method": {"name": "harmonic modes at Γ, from force constants by displacements in r²SCAN", "program": "The DFT code, with our own scripts for the modes and their symmetries", "known_error": "In our tests on 8 metals, half of 23 measured Raman lines were met within 2.1%, but three were 13 to 15% off."}, "notes": ["The lines' areas aren't calculated.", "Scattering by magnons is left out.", "The k-points can move a metal's low modes far: in our tests a denser mesh raised one by half in one metal, and made a large imaginary one real in another.", "Wavevectors q are in the reciprocal axes of the conventional cell.", "The values leave out spin–orbit coupling.", "The remaining notes are on the crystal's structure and ground state.", "r²SCAN can give a metal moments that are too large, or that the real one lacks, and can choose the wrong order."], "caution": "Some of these results are doubtful; see the notes after them.", "structure": {"cell": {"a": 7.55, "b": 4.149, "c": 7.574, "beta": 113.27}, "sites": [["Ni", "4i", 0.1224, 0, 0.3716], ["Ni", "4i", 0.3746, 0, 0.1251], ["V", "4i", 0.2513, 0, 0.7503], ["Sn", "2a", 0, 0, 0], ["Sn", "2d", 0, 0.5, 0.5]], "relaxed_in": "r²SCAN", "starting_structure": "a measured one from the Crystallography Open Database"}, "values": {"lines_allowed_by_symmetry": 9, "strongest_line_cm-1": null, "strongest_line_percent_of_area": null, "strongest_line_efficiency_1e-9_per_cm_per_sr": null, "total_efficiency_1e-9_per_cm_per_sr": null, "lines": [{"frequency_cm-1": 109, "symmetry": "Bg", "kinetic_energy_and_motion": "Ni 91%"}, {"frequency_cm-1": 113, "symmetry": "Ag", "kinetic_energy_and_motion": "Ni 98%"}, {"frequency_cm-1": 114, "symmetry": "Ag", "kinetic_energy_and_motion": "Ni 77%, V 23%"}, {"frequency_cm-1": 114, "symmetry": "Bg", "kinetic_energy_and_motion": "Ni 100%"}, {"frequency_cm-1": 123, "symmetry": "Ag", "kinetic_energy_and_motion": "Ni 88%"}, {"frequency_cm-1": 141, "symmetry": "Ag", "kinetic_energy_and_motion": "Ni 99%"}, {"frequency_cm-1": 200, "symmetry": "Ag", "kinetic_energy_and_motion": "V 78%, Ni 22%"}, {"frequency_cm-1": 202, "symmetry": "Bg", "kinetic_energy_and_motion": "V 91%"}, {"frequency_cm-1": 218, "symmetry": "Ag", "kinetic_energy_and_motion": "V 84%, Ni 16%"}], "optical_modes_by_where_symmetry_allows_them": {"Raman": "6Ag + 3Bg", "infrared": "4Au + 8Bu"}}, "ground_state": {"method": "r²SCAN", "program": "dft", "energy_above_hull_meV_per_atom": 84, "magnetic_order": "antiferromagnetic"}, "notes_on_the_results": {"notes": ["In r²SCAN the crystal has no gap, so any laser would be in resonance.", "Its harmonic spectrum, by frozen waves, has a mode of 23i cm⁻¹ at q = (1/2, 1/2, 1/2), so the crystal may distort at 0 K, and all of this is for the undistorted structure. r²SCAN can invent an imaginary mode in a magnetic metal: in our test it gave a stable ferromagnet (hcp Co) a large one, in two programs.", "The remaining notes are on the crystal's structure and ground state.", "The crystal's structure is within 0.1 Å of space group I4/mmm.", "The crystal's relaxation began in space group Fm-3m with 4 atoms in the primitive cell, and didn't keep that symmetry."]}, "run_times": {"this_property": ["r²SCAN finite-difference Γ-point phonons with their ground state, with its SCF unconverged (16 atoms, 432 k-points, spin-polarised): 3.8 min on 16 vCPUs (AMD EPYC).", "r²SCAN finite-difference Γ-point phonons with their ground state (16 atoms, 432 k-points, spin-polarised): 98 min on 16 vCPUs (AMD EPYC).", "Together these used 27 vCPU-hours."]}}